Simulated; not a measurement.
{"formula": "Ba4SrU3O12", "space_group": "C2", "property": "orbital make-up of the electronic states", "method": {"name": "r²SCAN+U (U = 1 eV on uranium), with Löwdin's projections of the states", "program": "dft", "known_error": "We haven't tested it with a U on an f shell, and without a U another choice of orbitals often changes a share by 10 to 60% of itself, and typically moves a centre by 0.1 eV, or by 0.3 for an early metal's d and 0.7 for a metal's p."}, "notes": ["The DFT code projects the states on free atoms' orbitals, made orthogonal by Löwdin's method, and our own script averages over energy, so counts and shares are approximate.", "A shell's centre is the mean energy of the middle 80% of its filled states, over all its element's atoms, and its marks are the means around their 10% and 90% points. Its count includes its share of the bonds, so a formally empty shell has one too.", "What a shell has below the lowest energy that is counted, as in the 2s bands of N, O and F, is left out, so its count can be short.", "Energies are from the valence-band top, and states are counted down to −12 eV, or −17 for Ba 5p. A shell may have gaps between its marks, so its centre is a mean and needn't be a level. Weight in a distant band can pull a mark far out, and the centre too.", "The U lowers the filled states of the shell that it acts on and raises the empty ones, so these figures depend on its size.", "In reality the 5f states of U are much changed by spin–orbit coupling and by correlation, which are left out, so their figures are only a rough guide.", "The shares of the highest filled and the lowest empty state are means over any states that are degenerate with them. Those within 0.3 eV can differ, since a flatter band nearby can outweigh that state.", "The rest of the states lies in shells that aren't named, such as most elements' outer s, or in no orbital, as between the atoms. Most metals' empty p shells aren't projected on, so their neighbours' counts and shares take in part of that weight.", "The empty d shells of Ba and Sr are projected on for the shares, and not for the counts.", "The d shells of Ba, Sr and U are wide enough to take in part of the neighbours' states, so their weight in the filled states can be too high.", "These states are calculated without spin–orbit coupling, which would split Ba 5p.", "The remaining notes are on the crystal's structure and ground state.", "The ground state's moments on uranium are the spins alone, without the orbital moments that spin–orbit coupling brings. The real moments on uranium, and their order, may be quite different, or they may vanish.", "In our tests on UO₂, CeO₂ and CeF₃, the gap in r²SCAN+U was about 1 to 3 eV too narrow (against the measured gaps in Chen and Kaltsoyannis, J. Phys. Chem. C 126, 11426, 2022; Lukens et al., Chemical Science, 2023; and Itoh et al., Journal of Luminescence, 2009).", "With spin–orbit coupling a gap in r²SCAN+U is usually too narrow, so it needn't be nearer the real one than the gap without.", "r²SCAN+U can choose the wrong magnetic order, or give one to a crystal that really has none.", "With a U, an order of the f orbitals can distort a crystal far more than it really does."], "caution": "The crystal's structure or ground state is in some doubt; see the notes after the results.", "values": {"filled_shells": {"Ba 5p": {"electrons_per_atom": 5.9, "centre_eV": -13.84, "lower_mark_eV": -14.1, "upper_mark_eV": -13.2}, "U 6d": {"electrons_per_atom": 1.6, "centre_eV": -5.3, "lower_mark_eV": -6.0, "upper_mark_eV": -4.3}, "U 5f": {"electrons_per_atom": 2.7, "centre_eV": -2.58, "lower_mark_eV": -4.7, "upper_mark_eV": -0.2}, "O 2p": {"electrons_per_atom": 4.9, "centre_eV": -4.37, "lower_mark_eV": -5.6, "upper_mark_eV": -3.2}}, "shares_within_0.3_eV_of_the_valence_band_top_percent": {"U 5f": 92, "O 2p": 5, "U 6d": 1, "Ba 5d": 1, "the rest": 1}, "shares_within_0.3_eV_of_the_conduction_band_bottom_percent": {"U 5f": 86, "O 2p": 6, "Ba 5d": 4, "U 6d": 1, "the rest": 3}, "shares_of_the_highest_filled_state_percent": {"U 5f": 90, "O 2p": 7, "U 6d": 2, "the rest": 1}, "shares_of_the_lowest_empty_state_percent": {"U 5f": 85, "Ba 5d": 7, "O 2p": 5, "the rest": 3}, "other_spins_edge_below_the_valence_band_top_eV": 2.6, "other_spins_edge_above_the_conduction_band_bottom_eV": 0.42, "top_and_bottom_have_opposite_spins": false}, "structure": {"cell": {"a": 8.794, "b": 12.624, "c": 7.665, "beta": 124.94}, "sites": [["Ba", "2a", 0, 0, 0], ["Ba", "2a", 0, 0.4988, 0], ["Ba", "4c", 0.2463, 0.2377, 0.4882], ["Sr", "2b", 0, 0.4958, 0.5], ["U", "2b", 0, 0.9995, 0.5], ["U", "4c", 0.249, 0.7501, 0.9998], ["O", "2a", 0, 0.2105, 0], ["O", "2a", 0, 0.7895, 0], ["O", "4c", 0.0896, 0.3618, 0.7701], ["O", "4c", 0.0935, 0.638, 0.7662], ["O", "4c", 0.1717, 0.1311, 0.7554], ["O", "4c", 0.1739, 0.8697, 0.7569], ["O", "4c", 0.1932, 0.0145, 0.4217]], "relaxed_in": "r²SCAN+U (U = 1 eV on uranium)", "starting_structure": "a calculated one from the Alexandria database"}, "ground_state": {"method": "r²SCAN+U", "program": "dft", "energy_above_hull_meV_per_atom": 0, "magnetic_order": "ferromagnetic", "kind_of_order_is_decided_in_this_method": false}, "notes_on_the_results": {"notes": ["The highest energy at which Ba 5p holds most of the states is −13.36 eV, and the next band begins 7.00 eV above that.", "The remaining notes are on the crystal's structure and ground state.", "The crystal's relaxation began in space group Im-3m with 20 atoms in the primitive cell, and didn't keep that symmetry.", "The magnetic order is undecided, since the lowest states are too close to rank with confidence.", "The gap depends on the order: in r²SCAN+U and on the same k-points, another state, with opposed spins and no net moment, has a gap that is 0.24 eV wider.", "The electrons with a U may settle in several states, and this is the lowest that a search found in this cell."]}, "run_times": {"this_property": ["r²SCAN+U single point with density of states, 2 runs (40 atoms, 48 k-points, 320-point k-mesh for the density of states, spin-polarised): 10 to 21 min each on 16 vCPUs.", "Of these, the runs added for the analysis of the shells (methods run: r²SCAN+U) used 2.7 vCPU-hours.", "Of these, the runs added for the analysis of the band edges (methods run: r²SCAN+U) used 5.6 vCPU-hours.", "A calculation may also rest on runs that weren't added for it."]}}